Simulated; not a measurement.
{"material": "amorphous La₀.₉Zr₀.₁O₀.₉₄N₀.₄ on GaN", "family": "amorphous insulators on GaN and silicon carbide", "design": {"channel": "GaN", "host": "La", "guest": "Zr", "share": 0.1, "nitrogen": 0.3}, "what": "band alignment of amorphous La₀.₉Zr₀.₁O₀.₉₄N₀.₄ on GaN(0001)", "method": "The line-up is the mean of 10 stacks in r²SCAN, and the insulator's edges are the median of 6 vibrating cells in dielectric-dependent PBE0. All were quenched with the learned potential PET-MAD. The channel's edges are HSE06's, with spin–orbit coupling. The code is our DFT code, but for the channel's lattice and spin–orbit shift and the permittivity, which are VASP's. The interfaces are abrupt, with no interlayer. A stack has a gap if r²SCAN gives it over 0.3 eV at its one k-point. The others are averaged in, and the barriers are unsound if they are the majority. The optical permittivity is from r²SCAN in VASP.", "check_against_measurements": {"summary": "Barriers for holes were compared with 18 photoemission values from three groups, mostly of simple oxides on GaN. A change of insulator within one group's values was 0.63 eV off, against 1.03 eV for predicting no change, but among the metal oxides alone it was hardly better than predicting no change. Barriers for electrons failed the same check (1.6 eV off, no better than no change), and oxynitrides, the interface's own dipole and the other properties are unchecked.", "properties": {"barrier for holes": {"bar": "missed, with an error in a change of 0.63 eV, where 0.5 was allowed and predicting no change gives 1.03", "least_change_taken_as_resolved": "0.65 eV"}}, "failed": {"barrier for electrons": "an error in a change of 1.63 eV, against a bar of 0.50 and 1.60 for predicting no change"}}, "known_limit": "Against 12 measured cases on GaN and SiC, ten of this method's conduction edges were within about 0.8 eV, as often high as low. MgO's was about 3 eV too low, and that of an oxide of Al and Ti 1.5 eV too high. So a change in the barrier for electrons between insulators was no better than predicting none.", "caveats": ["By our own rule, a cell is partly crystallised if its cations' strongest Bragg peak is over half a perfect crystal's. Glassy ones have 0.15 to 0.4 of it, and some lie between.", "The hybrid's gaps of these glasses can miss those of real films by about 2 eV either way. Silica's is 9.9 eV against a measured 8.9 (Afanas'ev and Stesmans, 2000), and MgO's barriers on GaN are 2.3 eV for holes and 0.1 for electrons, against a measured 1.2 and 2.8 (Supardan and colleagues, 2019)."], "against_photoemission": "This very pair wasn't compared. In the check's La₂O₃ on GaN, the barrier for holes is 0.97 eV below one group's measured value. Nitrogen moves the valence edge, and this design may miss by another amount.", "percent_of_stacks_with_a_gap": 100.0, "channel_gap_ev": 3.154, "values": {"electron_barrier_ev": 0.616, "hole_barrier_ev": -0.625, "insulator_gap_ev": 3.145, "density_g_cm3": 5.691, "optical_permittivity": 4.843}, "standard_errors_of_sampling": {"electron_barrier_ev": 0.148, "hole_barrier_ev": 0.141, "insulator_gap_ev": 0.064, "density_g_cm3": 0.092, "optical_permittivity": 0.095}, "partly_crystallised_but_counted_with_the_rest": {"stacks": "1 of 10", "cells_of_the_glass": "1 of 6"}, "definitions": "The barrier for holes is the channel's valence edge less the insulator's, and that for electrons is the insulator's conduction edge less the channel's. By our own rule, the glass's valence edge passes over one filled level for every 20 anions, which in oxides usually puts it 0.2 to 0.7 eV under the highest, and with nitrogen can put it further. Its conduction edge passes over up to as many empty levels that are spread over fewer than ten atoms.", "run_times": ["r²SCAN and HSE06 on the channel's crystal in our DFT code (4 atoms): 11 s on 16 vCPUs (Intel Xeon).", "melt, quench and vibrations of the glass with PET-MAD, 6 runs (94 atoms): 855 to 1,667 s each on 4 vCPUs (AMD EPYC, Intel Xeon).", "r²SCAN relaxation of the glass in our DFT code, 6 runs (94 atoms): 215 to 1,135 s each on 16 vCPUs (AMD EPYC, Intel Xeon).", "levels of the glass in our DFT code, once with HSE06 and twice with dielectric-dependent PBE0, 6 runs (94 atoms): 375 to 855 s each on 16 vCPUs (AMD EPYC, Intel Xeon).", "melt and quench of the insulator on the channel with PET-MAD, 10 runs (272 atoms): 730 to 1,645 s each on 16 vCPUs (AMD EPYC, Intel Xeon).", "r²SCAN relaxation of the stack in our DFT code, 10 runs (362 atoms): 528 to 1,368 s each on 16 vCPUs (AMD EPYC)."]}